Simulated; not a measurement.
{"formula": "NbPd6Bi", "space_group": "P4/mmm", "property": "electric field gradients and quadrupole couplings", "method": {"name": "r²SCAN", "program": "our DFT code", "known_error": "In our tests on 74 crystals, 83 quadrupole couplings of various elements lay typically 10% from the measured ones, and within 25% four times in five, though small ones can be far off."}, "notes": ["The gradients are for atoms at rest. Vzz is the tensor's principal value of largest size. A coupling is the size of eQVzz/h, for the isotope's tabulated quadrupole moment Q (Stone, IAEA, INDC(NDS)-0833, 2021, and for Bi arXiv:2503.19488). A site's number counts its element's sites in the structure's order. The gradients are calculated with harder PAW data than usual, which can change the gradients at elements other than Bi by about a tenth.", "Spin–orbit coupling is left out, which can move the gradients at and beside Bi. In our tests it moved some heavy elements' by next to nothing, and Bi's in Bi₂Se₃ by over half."], "caution": "Some of these results are doubtful; see the notes after them.", "structure": {"cell": {"a": 4.001, "c": 8.168}, "sites": [["Nb", "1a", 0, 0, 0], ["Pd", "1c", 0.5, 0.5, 0], ["Pd", "1d", 0.5, 0.5, 0.5], ["Pd", "4i", 0, 0.5, 0.2292], ["Bi", "1b", 0, 0, 0.5]], "relaxed_in": "r²SCAN", "starting_structure": "a calculated one from the Alexandria database"}, "values": {"sites": {"Nb": {"Vzz_1e21_V_per_m2": -0.2, "asymmetry": 0.0, "isotope": "93Nb", "quadrupole_coupling_size_MHz": 1.56, "highest_NQR_line_MHz": 0.26}, "Pd1": {"Vzz_1e21_V_per_m2": -9.04, "asymmetry": 0.0, "isotope": "105Pd", "quadrupole_coupling_size_MHz": 144, "highest_NQR_line_MHz": 43.3}, "Pd2": {"Vzz_1e21_V_per_m2": -8.4, "asymmetry": 0.0, "isotope": "105Pd", "quadrupole_coupling_size_MHz": 134, "highest_NQR_line_MHz": 40.2}, "Pd3": {"Vzz_1e21_V_per_m2": -8.55, "asymmetry": 0.3, "isotope": "105Pd", "quadrupole_coupling_size_MHz": 136, "highest_NQR_line_MHz": 40.2}, "Bi": {"Vzz_1e21_V_per_m2": 2.7, "asymmetry": 0.0, "Vzz_axis": "along c", "isotope": "209Bi", "quadrupole_coupling_size_MHz": 27.6, "highest_NQR_line_MHz": 4.6}}}, "ground_state": {"method": "r²SCAN", "program": "our DFT code", "energy_above_hull_meV_per_atom": 36, "magnetic_order": "none"}, "notes_on_the_results": {"notes": ["By Löwdin's projections, Bi's p orbital along the axis of Vzz holds 1.11 electrons, and the two across it 1.07 each on average. These counts move charge from anions to cations, so they compare only between sites with like neighbours, and to about 0.03 electron. In our tests an imbalance of under 0.2 electron followed the gradient poorly.", "The gradient at Pd1, Pd2 and Pd3 is what is left of large parts that cancel. In our repeats of gradients over 0.3 × 10²¹ V/m² that passed our other checks, our DFT code's and VASP's sizes differed by over a quarter at 3 of 36 sites of Pd and 12 of 55 of Pt.", "At Nb, Pd1, Pd2 and Pd3, a coarser mesh of k-points may change the gradient by up to a quarter, or by 0.04 × 10²¹ V/m² where it is small."]}, "run_times": {"this_property": ["Our DFT code, r²SCAN single point with electric field gradients (8 atoms, 2,800 k-points, 800 eV cutoff): 33 s on 16 vCPUs (AMD EPYC).", "Our DFT code, r²SCAN single point with electric field gradients (8 atoms, 1,440 k-points, 800 eV cutoff): 61 s on 4 vCPUs (AMD EPYC).", "Our DFT code, r²SCAN single point (8 atoms, 648 k-points): 19 s on 4 vCPUs (AMD EPYC).", "Together these used 14 vCPU-minutes."]}}